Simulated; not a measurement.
{"formula": "CrTiGeO6", "space_group": "P4_2nm", "property": "electronic permittivity and Born charges", "method": {"name": "HSE06 perturbation theory, with the ions held, on the structure from r²SCAN+U (U = 1 eV on Cr and 1.4 eV on Ti), in its magnetic order", "program": "dft", "known_error": "In our tests of HSE06 on 15 magnetic insulators, beside four in which it gave no value or didn't finish, the electronic permittivity was typically 6% from the measured one, and no crystal's mean error was much over 10%, except in two compounds of Eu, whose values were 20 and 51% too high."}, "notes": ["The indices and the reflectance, at normal incidence, hold well below the gap and above the vibrations, and the polarisability is by Clausius and Mossotti's relation. A single permittivity is a mean over directions, and the single index and the reflectance follow from the mean electronic permittivity. The principal indices are listed lowest first, and the birefringence is their spread.", "Tensors have x along a and y in the plane of a and b, and a Born tensor is that of the atom at its site's listed position, with a row for each direction of the field. An element's sites are numbered in the structure's order.", "The remaining notes are on the crystal's structure and ground state.", "r²SCAN+U can choose the wrong magnetic order, or give one to a crystal that really has none."], "caution": "Some of these results are doubtful; see the notes after them.", "values": {"electronic_permittivity": 6.16, "refractive_index": 2.48, "principal_refractive_indices": [2.464, 2.464, 2.521], "birefringence": 0.057, "reflectance_below_the_gap": 0.181, "electronic_polarisability_Å3_per_formula_unit": 13.3, "electronic_permittivity_tensor": [[6.07, 0, 0], [0, 6.07, 0], [0, 0, 6.35]], "born_charges_e": [{"site": "Cr", "mean": 5.63, "tensor": [[5.57, -1.53, 0], [-1.53, 5.57, 0], [0, 0, 5.73]]}, {"site": "Ti", "mean": 6.5, "tensor": [[6.36, -0.53, 0], [-0.53, 6.36, 0], [0, 0, 6.76]]}, {"site": "Ge", "mean": 4.88, "tensor": [[4.87, -0.4, 0], [-0.4, 4.87, 0], [0, 0, 4.89]]}, {"site": "O1", "mean": -2.81, "tensor": [[-2.84, -1.47, 0.61], [-1.47, -2.84, 0.61], [0.54, 0.54, -2.73]]}, {"site": "O2", "mean": -3.0, "tensor": [[-3.24, -1.86, -0.31], [-1.86, -3.24, -0.31], [-0.3, -0.3, -2.52]]}, {"site": "O3", "mean": -2.69, "tensor": [[-2.32, -0.88, 0.2], [-0.88, -2.32, 0.2], [0, 0, -3.45]]}]}, "structure": {"cell": {"a": 4.471, "c": 8.789}, "sites": [["Cr", "2a", 0, 0, 0], ["Ti", "2a", 0, 0, 0.3283], ["Ge", "2a", 0, 0, 0.6669], ["O", "4c", 0.1911, 0.1911, 0.8318], ["O", "4c", 0.199, 0.199, 0.5049], ["O", "4c", 0.2011, 0.2011, 0.1658]], "relaxed_in": "r²SCAN+U (U = 1 eV on Cr and 1.4 eV on Ti)", "starting_structure": "a calculated one from the Alexandria database"}, "ground_state": {"method": "r²SCAN+U", "program": "dft", "energy_above_hull_meV_per_atom": 49, "magnetic_order": "antiferromagnetic"}, "notes_on_the_results": {"notes": ["Where the gap without exact exchange is narrow or closed, as it is here, HSE06's electronic permittivity can be far off.", "The structure's stability wasn't tested in HSE06. In r²SCAN+U a vibration at Γ is imaginary, at 81i cm⁻¹.", "The remaining notes are on the crystal's structure and ground state.", "In our tests on oxides of tetravalent or pentavalent Cr, so narrow a gap in r²SCAN with a U was typically a quarter of HSE06's. So it may be several times too narrow, though the only one that we could set against measurement was too wide."]}, "run_times": {"this_property": ["HSE06 single point (36 atoms, 32 k-points, spin-polarised): 11 min on 16 vCPUs (Intel Xeon).", "HSE06 DFPT permittivity and Born charges with their ground state (36 atoms, 32 k-points, further k-points of its own for the field's response, spin-polarised): 11 min on 32 vCPUs (Intel Xeon).", "Together these used 8.9 vCPU-hours."]}}